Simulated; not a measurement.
{"fragment": "Cu(acac)2", "formula": "CuC10H14O4", "covered_by": "Al*, 29 in the cell, or 15.9 a nm²", "abbreviations": {"acac": "acetylacetonate, C5H7O2"}, "face": "θ-CuAl₂(001)", "about": "Part of a network of reactions for the thermal atomic layer deposition of CuAl2 on itself. The slab was cut from the crystal at rev-vdW-DF2's lattice (a = 6.044, c = 4.870 Å), and is 7.1 Å thick, with its lowest 55% of atoms held and Al outermost. In rev-vdW-DF2 it had the lowest surface energy of 29 endings of 9 low-index faces that aren't polar, each in its smallest cell, at chemical potentials midway between those of the film's equilibria with its two neighbouring solids. In rev-vdW-DF2's tests of this slab with Cl, CO and an adatom, a finer k-mesh than the energies' moved an energy of adsorption by up to 0.07 eV (5.8%), a wider cell (where the site was the same) by 0.02 eV (1.8%), and more held layers by 0.10 eV (8.0%), where the percentages are of those energies' mean size. The film is taken to be this form of the crystal, though it may grow in another, or be amorphous.", "method": "Plane-wave PAW DFT in our DFT code. rev-vdW-DF2 made the structures and vibrations, from starts that learned potentials proposed, and r²SCAN+rVV10, optB88-vdW and RPBE are single points on those structures. optB88-vdW is close kin to rev-vdW-DF2, so their agreement shows little. RPBE has no dispersion, so it binds large fragments too weakly, to the slab and to each other. A star marks what is adsorbed. Energies are electronic, with no zero-point energy unless they say so. PET-MAD ran with D3 dispersion. The slab is Al80Cu30, with its lowest 60 atoms held, in a cell of 1.83 nm² by 27.5 Å, with a dipole correction. Its k-mesh is 2×2 shifted for structures and 3×3 for energies, which are extrapolated from a Gaussian smearing of 0.2 eV. Each energy had a search for lower electronic states. rev-vdW-DF2's also tested for a magnet, and the other methods have spin only where it found one. In a bond or a structure the slab's atoms are marked (s) and the layer's (l), and z is from the slab's highest atom under the layer alone. Atoms count as bonded within 1.22 times the sum of their covalent radii plus 0.1 Å, and hollows of different stacking aren't told apart. Wavenumbers are with the slab held still, so by the reduced mass the stretch of a bond to one of its atoms is too low, by up to about half where that atom is much the lighter. The layer is held still too, so the stretch of a heavy atom's bond to one of its light atoms can be several times too low. The layer serves as the surface. Its atoms stay near their places in the lowest arrangement found in which all touch the slab, and none of the slab's moves by over about 1.8 Å. Each energy is taken against that layer alone. Whatever the equation names is added to the whole layer. Whether such a layer would form, or last at a process's temperature, isn't tested here.", "the_layer_alone_in_rev-vdW-DF2": {"copies_by_their_bonds": {"Al to 4 Al and 1 Cu": 9, "Al to 2 Al": 7, "Al to 1 Al": 7, "no bond to the slab": 3, "Al to 3 Al": 2, "Al to 3 Al and 1 Cu": 1}, "contacts_of_bonding_length_between_copies": {"Al–Al": 73}}, "known_errors": ["Against 9 binding energies of H, O and small molecules on Ru, Rh and Ir, derived from measurements, the mean absolute error was 0.33 eV (29% of the mean size) in rev-vdW-DF2, 0.49 (43%) in r²SCAN+rVV10, 0.33 (29%) in optB88-vdW and 0.29 (25%) in RPBE. In rev-vdW-DF2, all of them were too strong. RPBE's error is mostly that of NH₃ and two alkanes, which it binds too weakly or not at all. In rev-vdW-DF2, 7 differences between them of over 0.2 eV (0.61 on average) were 25% off, and 100% had the right sign. So rev-vdW-DF2 missed our pass mark (0.2 eV and 25%, with differences under 50% off and 85% right in sign). Trends between faces are barely tested. No measured case had a halogen, a precursor or a large ligand, or was on Mo or a compound.", "In all 26 whole reactions that were checked against tabulated enthalpies (of metal halides, carbonyls and RuO₄), all four methods put the way from the gaseous precursor to the film too far uphill, by a mean 1.6 to 1.9 eV a molecule (47% to 57% of the mean size). Their spread doesn't show this error, and how it's shared among the steps is unknown.", "That check is of clean faces. Among spectators only two values were checked, water's binding among O on Ru and CO's barrier to burning among O on Rh (with 0.44 of a layer, against the measured 0.5), and the mean absolute error was 0.18 eV (20% of the mean size) in rev-vdW-DF2, 0.33 (37%) in r²SCAN+rVV10, 0.18 (21%) in optB88-vdW and 0.27 (30%) in RPBE. These are too few for a pass.", "A lower arrangement may exist. A fragment that is no step's reactant has seldom had such a start.", "Of 161 random states and tops on covered faces, a search twice as long from another seed found one lower by over 0.1 eV for 29 (18%), by 1.12 eV at most, and only a higher one for 25. It found one for 1 of the 2 that had none.", "In 14 random cases with no spin in the narrower cells, VASP's r²SCAN+rVV10 gave the saddles' heights over their two ends within 0.008 eV of this program's on average (1.0% of their mean size), and 0.04 eV at worst."], "search": "The learned potential PET-MAD relaxed 112 starts, and then 96 changes to the lowest. The starts brought the free molecule down onto the layer, so a lower form may lie behind a barrier. Another learned potential relaxed the lowest again, with more starts. DFT relaxed 4 of the proposed structures.", "reaction": "Cu(acac)2(g) → Cu(acac)2*", "its_energy_eV": {"covered": {"rev-vdW-DF2": -4.3, "r²SCAN+rVV10": -4.38, "optB88-vdW": -4.52, "RPBE": -2.57, "range": "1.95 eV, 49% of their mean size (0.22 eV without RPBE)", "signs": "agree"}, "clean": {"rev-vdW-DF2": -4.62, "r²SCAN+rVV10": -4.73, "optB88-vdW": -4.96, "RPBE": -2.21}}, "rise_from_the_clean_face_eV": {"rev-vdW-DF2": 0.32, "r²SCAN+rVV10": 0.35, "optB88-vdW": 0.43, "RPBE": -0.36, "range": "0.79 eV, 216% of their mean size (0.11 eV without RPBE)", "signs": "differ, but only by RPBE's"}, "in_rev-vdW-DF2": {"bonded": "Cu to 4 Al; O to 1 Al (×3)", "bonded_on_the_clean_face": "Cu to 4 Al and 1 Cu; O to 1 Al (×3); C to 1 Al; O to 2 Al", "bonds_to_the_slab_Å": {"Cu1–Al(l)": [2.42, 2.5, 2.51, 2.56], "O15–Al(l)": [1.8], "O21–Al(l)": [1.85], "O29–Al(l)": [1.88]}, "own_bonds_Å": {"C2–C6": 1.51, "Cu1–O7": 2.02, "C6–O7": 1.26, "C6–C8": 1.43, "C8–C10": 1.39, "C10–C11": 1.5, "C10–O15": 1.31, "C16–C20": 1.49, "C20–O21": 1.3, "C20–C22": 1.41, "C22–C24": 1.4, "C24–C25": 1.49, "C24–O29": 1.31}, "bader_charge_e": -2.62, "bader_charges_e": {"Cu1": -0.71, "C2": -0.0, "C6": 0.84, "O7": -1.17, "C8": -0.06, "C10": 0.68, "C11": 0.02, "O15": -1.35, "C16": 0.01, "C20": 0.72, "O21": -1.31, "C22": -0.04, "C24": 0.67, "C25": 0.01, "O29": -1.3}, "work_function_eV": {"the_layer_alone": 4.29, "with_it": 3.45}, "structure_Å": "Cu1 0.00 0.00 3.74; C2 0.02 -2.86 6.78; H3 -0.88 -2.44 7.26; H4 -0.33 -3.49 5.94; H5 0.57 -3.49 7.49; C6 0.86 -1.74 6.20; O7 0.24 -0.84 5.56; C8 2.27 -1.78 6.42; H9 2.62 -2.56 7.10; C10 3.24 -0.92 5.93; C11 4.67 -1.05 6.37; H12 4.81 -1.77 7.18; H13 5.05 -0.06 6.67; H14 5.28 -1.36 5.50; O15 3.03 0.02 5.05; C16 0.88 6.02 6.22; H17 0.29 6.22 7.12; H18 0.60 6.76 5.44; H19 1.95 6.16 6.42; C20 0.65 4.65 5.67; O21 1.46 4.29 4.72; C22 -0.41 3.85 6.12; H23 -1.06 4.24 6.89; C24 -0.61 2.53 5.70; C25 -1.70 1.68 6.26; H26 -1.29 0.72 6.60; H27 -2.25 2.18 7.07; H28 -2.41 1.43 5.44; O29 0.13 1.98 4.78; Al(l) 0.68 -1.65 2.11; Al(l) 0.29 0.98 1.46; Al(l) 2.52 -0.05 3.32; Al(l) -1.97 -0.59 2.30; Al(l) 1.08 2.97 3.49"}, "doubts": ["Some of these results are doubtful; see the notes after them."], "notes_on_the_results": {"doubts": ["Cu(acac)2* is 0.62 eV higher in rev-vdW-DF2 in the lowest pose found with no bond past the usual limit.", "In rev-vdW-DF2 2 of 4 starts of Cu(acac)2* didn't stay as they were. The lowest of those became Cu* + 2 acac*, 1.10 eV below the given state, which may be short-lived.", "On PET-MAD 40 of 112 starts of Cu(acac)2* broke up, so it may split as it lands. Its state is only the lowest that stayed whole.", "Cu(acac)2* on the clean face moves an atom of the slab by 0.89 Å, so it doesn't simply lie on the face as that was cut.", "On PET-MAD 29 of 64 starts of Cu(acac)2* on the clean face broke up, so it may split as it lands. Its state is only the lowest that stayed whole."]}, "run_times": ["a search for a fragment's layers with the learned potential PET-MAD (140 atoms): 4,751 s on 16 vCPUs (AMD EPYC).", "anneals by molecular dynamics, and relaxations with a learned potential, and not DFT (139 atoms): 157 s on one shared H100.", "relaxations with a learned potential, and not DFT, 2 runs (139 to 168 atoms): 3 to 52 s each on one shared H100.", "rev-vdW-DF2 relaxation of a slab in our DFT code, 8 runs (139 to 168 atoms): 76 to 908 s each on 16 vCPUs (AMD EPYC, Intel Xeon).", "rev-vdW-DF2 single point on a slab in our DFT code, with a search for lower electronic states, 4 runs (139 to 168 atoms): 48 to 547 s each on 16 vCPUs (AMD EPYC, Intel Xeon).", "a search for a fragment's poses with the learned potential PET-MAD (168 atoms): 3,592 s on 16 vCPUs (AMD EPYC).", "r²SCAN+rVV10 single point on a slab in our DFT code, with a search for lower electronic states, 2 runs (139 to 168 atoms): 437 to 671 s each on 16 vCPUs (Intel Xeon).", "optB88-vdW single point on a slab in our DFT code, with a search for lower electronic states, 2 runs (139 to 168 atoms): 62 to 96 s each on 16 vCPUs (AMD EPYC).", "RPBE single point on a slab in our DFT code, with a search for lower electronic states, 2 runs (139 to 168 atoms): 63 to 92 s each on 16 vCPUs (AMD EPYC).", "rev-vdW-DF2 force constants of an adsorbate by finite differences in our DFT code, 5 runs (168 atoms): 845 to 4,246 s each on 16 vCPUs (AMD EPYC, Intel Xeon)."]}